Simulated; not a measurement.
{"fragment": "IrF6", "formula": "IrF6", "face": "Ir(111)", "about": "Part of a network of reactions for the thermal atomic layer deposition of Ir on itself. The slab was cut from the crystal at rev-vdW-DF2's lattice (a = 3.859 Å), and is 11.1 Å thick, with its lowest 67% of atoms held. In rev-vdW-DF2's tests of this slab with Cl, CO and an adatom, a finer k-mesh than the energies' moved an energy of adsorption by up to 0.02 eV (1.0%), a wider cell (where the site was the same) by 0.05 eV (2.3%), and more held layers by 0.06 eV (2.9%), where the percentages are of those energies' mean size.", "method": "Plane-wave PAW DFT. rev-vdW-DF2 made the structures and vibrations, from starts that learned potentials proposed, and r²SCAN+rVV10, optB88-vdW and RPBE are single points on those structures. optB88-vdW is close kin to rev-vdW-DF2, so their agreement shows little, and RPBE has no dispersion, so it binds large fragments too weakly. A star marks what is adsorbed. Each fragment is alone in its cell on a clean face, where a film that grows is crowded and rough. Energies are electronic, with no zero-point energy unless they say so. The slab is Ir96, with its lowest 64 atoms held, in a cell of 1.03 nm² by 27.5 Å, with a dipole correction. Its k-mesh is 2×2 shifted for structures and 3×3 shifted for energies, which are extrapolated from a Gaussian smearing of 0.2 eV. Each energy had a search for lower electronic states. rev-vdW-DF2's also tested for a magnet, and the other methods have spin only where it found one. Free molecules and solids were relaxed in rev-vdW-DF2 too, in cells and meshes of their own, and each method has one cutoff for them and the slab. Atoms count as bonded within 1.22 times the sum of their covalent radii plus 0.1 Å, and hollows of different stacking aren't told apart. Wavenumbers are with the slab held still, so by the reduced mass the stretch of a bond to one of its atoms is too low, by up to about half where that atom is much the lighter.", "search": "The learned potential PET-MAD relaxed 64 starts, which were made by bringing the free molecule down onto the face, and as that could put its centre on the slab, 48 more that were docked. It then tried 32 changes to the lowest. Another learned potential relaxed 96 more starts. DFT relaxed 2 of the proposed structures. Its metal stayed off the slab. ", "known_errors": ["Against 9 binding energies of H, O and small molecules on Ru, Rh and Ir, derived from measurements, the mean absolute error was 0.33 eV (29% of the mean size) in rev-vdW-DF2, 0.49 (43%) in r²SCAN+rVV10, 0.33 (29%) in optB88-vdW and 0.29 (25%) in RPBE. In rev-vdW-DF2, all of them were too strong. RPBE's error is mostly that of NH₃ and two alkanes, which it binds too weakly or not at all. In rev-vdW-DF2, 7 differences between them of over 0.2 eV (0.61 on average) were 25% off, and 100% had the right sign. So rev-vdW-DF2 missed our pass mark (0.2 eV and 25%, with differences under 50% off and 85% right in sign). Trends between faces are barely tested. No measured case had a halogen, a precursor or a large ligand, or was on Mo or a compound.", "In all 26 whole reactions that were checked against tabulated enthalpies (of metal halides, carbonyls and RuO₄), all four methods put the way from the gaseous precursor to the film too far uphill, by a mean 1.6 to 1.9 eV a molecule (47% to 57% of the mean size). Their spread doesn't show this error, and how it's shared among the steps is unknown.", "A random 75 early fragments were searched again, about three times as hard and from another seed. In rev-vdW-DF2 that found a state over 0.1 eV lower (3% of a mean formation energy) in 6 of them, by at most 0.8 eV. The larger ones among them had had about 50 to 65 starts on PET-MAD, where later ones have 112."], "adsorption_energy_eV": {"reaction": "IrF6(g) → IrF6*", "unpaired_electrons_in_the_gas": 3, "rev-vdW-DF2": -2.34, "r²SCAN+rVV10": -2.91, "optB88-vdW": -2.52, "RPBE": -1.21, "range": "1.70 eV, 76% of their mean size (0.57 eV without RPBE)", "signs": "agree"}, "formation_energy_eV": {"reaction": "Ir(solid) + 6 HF(g) → IrF6* + 3 H2(g)", "rev-vdW-DF2": 3.65, "r²SCAN+rVV10": 2.99, "optB88-vdW": 3.07, "RPBE": 4.75, "range": "1.76 eV, 49% of their mean size (0.66 eV without RPBE)", "signs": "agree"}, "desorption": {"about": "Whole, by detailed balance with an ideal gas, assuming that every collision sticks with no barrier, on 15 sites a nm². It may react sooner. The adsorbate's atoms vibrate harmonically on a rigid slab, with imaginary modes and those under 50 cm⁻¹ raised to that, which understates the entropy of what is loosely bound.", "°C": [200, 300, 400], "rev-vdW-DF2_zero_point_change_on_adsorbing_eV": -0.02, "free_energy_of_adsorption_at_10_Pa_eV": {"rev-vdW-DF2": [-1.12, -0.88, -0.64], "r²SCAN+rVV10": [-1.69, -1.45, -1.21], "optB88-vdW": [-1.3, -1.06, -0.82], "RPBE": [0.01, 0.25, 0.49]}, "log10_rate_constant_per_s": {"rev-vdW-DF2": [-8.3, -4.1, -1.2], "r²SCAN+rVV10": [-14.3, -9.1, -5.5], "optB88-vdW": [-10.2, -5.7, -2.6], "RPBE": [3.7, 5.8, 7.3], "range": [18.0, 14.9, 12.8], "range_without_RPBE": [6.0, 5.0, 4.3]}}, "in_rev-vdW-DF2": {"bonded": "F to 1 Ir (×3)", "bonds_to_the_slab_Å": {"F2–Ir(s)": [2.14], "F4–Ir(s)": [2.14], "F5–Ir(s)": [2.14]}, "own_bonds_Å": {"Ir1–F2": 2.0, "Ir1–F3": 1.88, "Ir1–F4": 2.0, "Ir1–F5": 2.0, "Ir1–F6": 1.88, "Ir1–F7": 1.88}, "bader_charge_e": -1.07, "bader_charges_e": {"Ir1": 2.15, "F2": -0.58, "F3": -0.49, "F4": -0.58, "F5": -0.58, "F6": -0.49, "F7": -0.49}, "work_function_eV": {"clean": 5.75, "with_it": 7.31}, "d_band_centre_of_the_bonded_atoms_when_clean_eV": -2.13, "moment_of_the_cell_μB": 1.33, "largest_move_of_a_slab_atom_Å": 0.05, "wavenumbers_cm-1": "40 40 62 82 106 106 177 178 189 201 201 223 308 320 321 436 436 443 609 609 646", "poses_and_their_eV_above_it_on_the_structures_mesh": [["F to 1 Ir (×3)", 0.0], ["Ir to 1 Ir; F to 1 Ir (×3)", 0.17]], "structure_Å": "Ir1 0.00 0.00 3.34; F2 1.41 -0.81 2.17; F3 0.00 -1.57 4.38; F4 0.00 1.63 2.17; F5 -1.41 -0.81 2.17; F6 1.36 0.78 4.38; F7 -1.36 0.78 4.38; Ir(s) 1.39 -0.80 0.03; Ir(s) -0.01 1.61 0.03; Ir(s) -1.40 -0.80 0.03"}, "run_times": ["a search for a fragment's poses with the learned potential PET-MAD (103 atoms): 430 s on 16 vCPUs (AMD EPYC).", "relaxations with a learned potential, and not DFT (103 atoms): 11 s on one shared H100.", "rev-vdW-DF2 relaxation of a slab, 3 runs (96 to 103 atoms): 58 to 296 s each on 16 vCPUs (AMD EPYC).", "rev-vdW-DF2 single point on a slab, with a search for lower electronic states, 2 runs (96 atoms): 30 to 457 s each on 16 vCPUs (AMD EPYC).", "r²SCAN+rVV10 single point on a slab, with a search for lower electronic states (96 atoms): 206 s on 16 vCPUs (AMD EPYC).", "optB88-vdW single point on a slab, with a search for lower electronic states (96 atoms): 52 s on 16 vCPUs (AMD EPYC).", "RPBE single point on a slab, with a search for lower electronic states (96 atoms): 39 s on 16 vCPUs (AMD EPYC).", "rev-vdW-DF2 single point on a slab, with a search for lower electronic states (103 atoms): 284 s on 32 vCPUs (AMD EPYC).", "rev-vdW-DF2 force constants of an adsorbate by finite differences in the DFT code, 2 runs (103 atoms): 759 to 937 s each on 16 vCPUs (AMD EPYC).", "r²SCAN+rVV10 single point on a slab, with a search for lower electronic states (103 atoms): 858 s on 32 vCPUs (AMD EPYC).", "optB88-vdW single point on a slab, with a search for lower electronic states (103 atoms): 285 s on 32 vCPUs (AMD EPYC).", "RPBE single point on a slab, with a search for lower electronic states (103 atoms): 186 s on 32 vCPUs (AMD EPYC)."]}